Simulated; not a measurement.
{"material": "amorphous As₃₀Ge₁₅Sb₁₃Te₄₂", "family": "selector and phase-change alloys", "design": {"base": "Te", "second": "Ge", "second_percent": 15, "third": "As", "third_percent": 30, "fourth": "Sb", "fourth_percent": 13}, "nominal_atomic_percent": {"As": 30.0, "Ge": 15.0, "Sb": 13.0, "Te": 42.0}, "method": "One cell of this glass, which learned potentials quenched from the melt and DFT then relaxed. One cell's values scatter about the glass's. The melts were cooled under a load, which was chosen to bring six trial glasses near their measured densities. So fast a quench leaves more disorder than a real glass has, and the composition may really crystallise or unmix. VASP then calculated the cells in r²SCAN+rVV10 at one k-point, without spin. A cell counts as relaxed if no force is over 0.15 eV/Å. A learned potential proposes how the ions follow a strain or a field, and directions in which it slides are pinned. That can leave one cell's modulus a fifth too high. The moduli are Voigt's averages, an upper bound. Neighbours are counted within 0.4 Å of the sum of their covalent radii but not across four-membered rings, and their means are over the atoms. The mean bond length averages each kind of bond's median. The formation energy is from the elements' crystals and molecules, whose runs had their own cutoff and k-meshes, with no correction. The electrons' responses are plain r²SCAN's. The spectrum is of independent electrons on a finer mesh, with the empty bands raised by HSE06's shift. Tauc's line is fitted where α is 100,000 to 400,000 per cm. The index is at 1550 nm, from that spectrum alone. The index leaves out the defects' absorption, below the Tauc gap or under 0.25 eV in r²SCAN. A nearly gapless cell's index can be a fifth from the others'.", "check_against_measurements": {"summary": "Against measurements on chalcogenide films and glasses, this method's mean error, and its root-mean-square error in a change, were: density 3% low and 4% (32 cases, and 1 with no value); Young's modulus 14% low and 20% (32 cases); index 7% high and 11% (18 cases); dielectric constant κ 4% high and 24% (8 cases, and 2 with no value); Tauc gap 22% low and 29% (27 cases). Over amorphous materials of all sorts, they were 1% high and 2% for 50 bond lengths, and 1% high and 13% for 53 coordination numbers. Between like materials the Tauc gap did no better than predicting no change. There were too few cases to judge dielectric constant κ. No formation energy or thermal conductivity was compared.", "properties": {"density": {"bar": "met", "least_change_taken_as_resolved": "10%"}, "Young's modulus": {"bar": "missed, with an error in a change of 20%, against a bar of 13% and 44% for predicting no change", "least_change_taken_as_resolved": "22%"}, "refractive index": {"bar": "missed, with an error in a change of 11%, against a bar of 3.5% and 22% for predicting no change", "least_change_taken_as_resolved": "13%"}, "mean bond length": {"bar": "missed, with an error in a change of 2.7% among films, against a bar of 2% and 22% for predicting no change", "least_change_taken_as_resolved": "4%"}, "mean coordination number": {"bar": "missed, with an error in a change of 13% (15% among films), against a bar of 10% and 69% for predicting no change", "least_change_taken_as_resolved": "17%"}}, "failed": {"Tauc gap, between like materials": "an error in a change of 29%, against a bar of 9% and 24% for predicting no change"}}, "atoms_in_the_cell": {"As": 29, "Ge": 15, "Sb": 13, "Te": 41}, "density_g_per_cm3": 5.463, "youngs_modulus_gpa": 25.417, "mean_coordination": 2.816, "mean_bond_length_angstrom": 2.693, "formation_energy_ev_per_atom": 0.06, "refractive_index": 4.886, "tauc_gap_ev": 0.528, "bulk_modulus_gpa": 20.216, "shear_modulus_gpa": 9.848, "hse06_gap_between_levels_at_gamma_ev": 0.733, "failures": ["It gave no response to a field. Its Born charges missed their sum rule by over 0.1 e an atom, as a stalled run's can, and it is left out."], "structure_from_the_learned_potential": {"cubic_cell_side_angstrom": 14.414, "positions_angstrom": {"As": [[5.233, 0.265, 11.067], [12.148, 13.695, 1.934], [11.209, 12.88, 7.762], [8.423, 3.244, 8.139], [4.949, 6.559, 13.978], [8.121, 8.958, 14.094], [0.527, 5.699, 4.014], [10.758, 3.611, 7.375], [0.646, 12.382, 3.109], [3.684, 11.453, 13.195], [13.732, 10.242, 8.995], [9.141, 8.648, 1.925], [0.508, 6.332, 11.147], [0.922, 4.794, 7.014], [8.498, 0.862, 7.326], [14.065, 12.511, 0.861], [7.586, 10.248, 2.966], [1.572, 10.202, 7.985], [7.445, 12.264, 9.366], [4.816, 3.874, 8.649], [1.145, 8.465, 6.236], [6.514, 12.608, 11.63], [14.394, 10.023, 3.512], [2.433, 6.679, 7.337], [0.946, 0.115, 0.224], [10.721, 10.392, 1.185], [5.633, 8.892, 0.064], [10.189, 1.759, 5.796], [10.019, 0.13, 9.15]], "Ge": [[11.95, 14.408, 5.94], [13.346, 12.658, 9.03], [7.839, 8.512, 8.007], [11.138, 11.812, 3.127], [0.58, 14.148, 12.226], [13.42, 0.224, 3.878], [0.988, 14.014, 8.428], [6.573, 6.278, 11.593], [3.038, 13.202, 0.412], [8.591, 3.369, 0.322], [8.613, 11.614, 6.649], [10.998, 3.193, 1.391], [7.846, 9.966, 9.962], [5.484, 5.629, 6.981], [7.993, 2.847, 3.902]], "Sb": [[6.354, 13.971, 2.634], [0.247, 10.247, 11.549], [12.877, 3.963, 12.757], [0.089, 3.685, 2.273], [11.852, 2.155, 9.318], [4.97, 11.871, 8.392], [10.523, 7.155, 10.969], [2.26, 6.953, 13.817], [3.431, 2.8, 11.914], [4.901, 5.839, 2.175], [4.014, 2.805, 2.053], [12.986, 7.928, 6.878], [7.544, 1.682, 11.175]], "Te": [[9.543, 9.093, 6.174], [7.788, 4.77, 6.036], [2.104, 3.858, 14.152], [7.701, 5.088, 2.252], [12.285, 1.57, 14.148], [8.633, 1.039, 1.751], [10.35, 3.812, 11.425], [3.613, 5.601, 5.174], [1.639, 12.326, 6.406], [13.017, 9.134, 1.429], [2.166, 8.324, 10.56], [2.609, 2.856, 7.686], [5.506, 1.961, 4.442], [9.207, 13.015, 4.386], [5.518, 8.268, 6.901], [12.28, 2.778, 3.772], [7.21, 11.765, 0.834], [12.491, 10.769, 5.155], [1.841, 1.723, 3.496], [3.262, 12.169, 2.795], [4.928, 0.283, 8.472], [1.939, 9.887, 14.339], [4.961, 0.565, 0.282], [2.371, 12.509, 11.083], [5.947, 11.519, 5.808], [1.774, 7.317, 2.272], [8.301, 6.278, 9.239], [12.668, 13.082, 11.586], [8.441, 13.959, 12.808], [5.857, 9.006, 11.335], [13.53, 5.637, 8.896], [8.907, 6.535, 13.286], [13.187, 7.803, 12.507], [12.498, 6.505, 4.476], [10.213, 9.991, 10.975], [6.377, 3.48, 12.972], [12.211, 5.464, 0.698], [0.75, 1.941, 10.898], [5.386, 8.727, 2.778], [13.886, 1.439, 7.132], [3.724, 5.322, 10.532]]}}, "structure_relaxed_by_dft": {"cubic_cell_side_angstrom": 14.523, "positions_angstrom": {"As": [[5.159, 0.355, 11.022], [12.373, 13.899, 1.965], [11.299, 12.956, 7.877], [8.418, 3.185, 8.195], [5.114, 6.613, 14.08], [8.226, 9.04, 14.218], [0.567, 5.694, 4.037], [10.766, 3.595, 7.472], [0.684, 12.445, 3.146], [3.8, 11.484, 13.23], [13.874, 10.308, 9.061], [9.226, 8.808, 1.967], [0.505, 6.394, 11.145], [0.824, 4.834, 6.911], [8.551, 0.798, 7.364], [14.199, 12.561, 0.892], [7.62, 10.386, 2.97], [1.612, 10.245, 8.067], [7.46, 12.397, 9.358], [4.702, 3.811, 8.657], [1.073, 8.577, 6.239], [6.414, 12.782, 11.572], [14.471, 10.069, 3.477], [2.355, 6.712, 7.226], [1.037, 14.52, 0.165], [10.781, 10.588, 1.17], [5.742, 8.965, 0.08], [10.271, 1.726, 5.881], [10.081, 0.113, 9.227]], "Ge": [[12.06, 14.497, 6.068], [13.479, 12.752, 9.095], [7.887, 8.511, 8.123], [11.264, 12.03, 3.111], [0.658, 14.148, 12.28], [13.573, 0.249, 3.995], [1.013, 14.153, 8.554], [6.69, 6.378, 11.653], [3.144, 13.227, 0.391], [8.624, 3.38, 0.199], [8.569, 11.674, 6.589], [11.024, 3.164, 1.479], [7.967, 10.105, 9.997], [5.454, 5.602, 7.055], [8.156, 2.888, 3.92]], "Sb": [[6.42, 14.082, 2.699], [0.313, 10.318, 11.641], [12.89, 4.139, 12.928], [0.038, 3.684, 2.264], [11.878, 2.179, 9.453], [4.976, 12.019, 8.234], [10.665, 7.22, 11.128], [2.405, 6.954, 13.989], [3.347, 2.793, 12.037], [5.206, 5.84, 2.141], [4.041, 2.798, 2.17], [13.031, 8.025, 6.91], [7.492, 1.734, 11.249]], "Te": [[9.239, 9.056, 5.991], [7.779, 4.795, 6.143], [2.142, 3.933, 14.3], [7.962, 5.166, 2.238], [12.512, 1.709, 14.3], [8.703, 1.061, 1.787], [10.355, 3.847, 11.643], [3.734, 5.733, 5.11], [1.732, 12.422, 6.527], [12.989, 9.209, 1.445], [2.203, 8.353, 10.61], [2.503, 2.893, 7.569], [5.634, 1.992, 4.467], [9.293, 13.164, 4.394], [5.305, 8.092, 7.906], [12.395, 2.792, 3.845], [7.14, 11.877, 0.837], [12.588, 10.845, 5.092], [1.685, 1.552, 3.434], [3.29, 12.178, 2.783], [4.972, 0.354, 8.398], [2.036, 9.967, 14.416], [4.988, 0.651, 0.382], [2.513, 12.557, 11.113], [5.999, 11.858, 5.653], [1.965, 7.289, 2.332], [8.614, 6.326, 9.341], [12.822, 13.137, 11.67], [8.304, 14.074, 12.886], [6.024, 9.141, 11.497], [13.624, 5.71, 8.863], [8.952, 6.611, 13.442], [13.451, 7.898, 12.637], [12.661, 6.568, 4.507], [10.367, 10.054, 10.971], [6.333, 3.553, 13.103], [12.203, 5.528, 0.834], [0.666, 1.945, 11.112], [5.514, 8.723, 2.861], [13.886, 1.452, 7.313], [3.672, 5.254, 10.575]]}}, "run_times": ["melt and quench on a learned NEP in LAMMPS, and an anneal on PET-MAD-S 1.6, 6 runs (98 to 102 atoms): 833 to 956 s each on 4 vCPUs (AMD EPYC).", "r²SCAN+rVV10 relaxation in VASP, 6 runs (98 to 102 atoms): 695 to 1,031 s each on 16 vCPUs (AMD EPYC, Intel Xeon).", "r²SCAN response to a field in VASP, 4 runs (98 to 102 atoms): 1,683 to 10,048 s each on 16 vCPUs (AMD EPYC, Intel Xeon).", "r²SCAN+rVV10 force constants in VASP, 3 runs (98 to 102 atoms): 656 to 1,275 s each on 16 vCPUs (AMD EPYC).", "r²SCAN+rVV10 elastic constants in VASP, 6 runs (98 to 102 atoms): 609 to 1,446 s each on 16 vCPUs (AMD EPYC, Intel Xeon).", "HSE06 levels in VASP, 4 runs (98 to 102 atoms): 184 to 225 s each on 16 vCPUs (AMD EPYC, Intel Xeon).", "r²SCAN optical spectrum in VASP, 4 runs (98 to 102 atoms): 418 to 759 s each on 16 vCPUs (AMD EPYC, Intel Xeon)."]}